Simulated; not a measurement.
{"formula": "Ti5Nb5P6", "space_group": "Amm2", "property": "electric field gradients and quadrupole couplings", "method": {"name": "r²SCAN", "program": "dft", "known_error": "In our tests on 74 crystals, 83 quadrupole couplings of various elements lay typically 10% from the measured ones, and within 25% four times in five, though small ones can be far off."}, "notes": ["The gradients are for atoms at rest. Vzz is the tensor's principal value of largest size. A coupling is the size of eQVzz/h, for the isotope's tabulated quadrupole moment Q (Stone, IAEA, INDC(NDS)-0833, 2021). A site's number counts its element's sites in the structure's order."], "values": {"sites": {"Ti1": {"Vzz_1e21_V_per_m2": 2.54, "asymmetry": 0.57, "isotope": "49Ti", "quadrupole_coupling_size_MHz": 15.2, "highest_NQR_line_MHz": 3.14}, "Ti2": {"Vzz_1e21_V_per_m2": -1.72, "asymmetry": 0.29, "isotope": "49Ti", "quadrupole_coupling_size_MHz": 10.3, "highest_NQR_line_MHz": 2.18}, "Nb1": {"Vzz_1e21_V_per_m2": 4.71, "asymmetry": 0.39, "Vzz_axis": "along a", "isotope": "93Nb", "quadrupole_coupling_size_MHz": 36.4, "highest_NQR_line_MHz": 5.99}, "Nb2": {"Vzz_1e21_V_per_m2": 4.5, "asymmetry": 0.54, "Vzz_axis": "along a", "isotope": "93Nb", "quadrupole_coupling_size_MHz": 34.8, "highest_NQR_line_MHz": 5.67}, "Nb3": {"Vzz_1e21_V_per_m2": 4.95, "asymmetry": 0.21, "Vzz_axis": "along a", "isotope": "93Nb", "quadrupole_coupling_size_MHz": 38.3, "highest_NQR_line_MHz": 6.37}, "P1": {"Vzz_1e21_V_per_m2": 4.22, "asymmetry": 0.36}, "P2": {"Vzz_1e21_V_per_m2": 3.85, "asymmetry": 0.35}, "P3": {"Vzz_1e21_V_per_m2": 3.61, "asymmetry": 0.46}, "P4": {"Vzz_1e21_V_per_m2": 3.78, "asymmetry": 0.35}}}, "structure": {"cell": {"a": 5.098, "b": 12.673, "c": 7.303}, "sites": [["Ti", "2a", 0, 0, 0], ["Ti", "8f", 0.2494, 0.1668, 0.2482], ["Nb", "2b", 0.5, 0, 0.4925], ["Nb", "4d", 0, 0.1276, 0.6205], ["Nb", "4e", 0.5, 0.1274, 0.8764], ["P", "2a", 0, 0, 0.3539], ["P", "2b", 0.5, 0, 0.1392], ["P", "4d", 0, 0.1935, 0.9448], ["P", "4e", 0.5, 0.1962, 0.552]], "relaxed_in": "r²SCAN", "starting_structure": "a calculated one from the Alexandria database"}, "ground_state": {"method": "r²SCAN", "program": "dft", "energy_above_hull_meV_per_atom": 59, "magnetic_order": "none"}, "notes_on_the_results": {"notes": ["By Löwdin's projections, Nb1's d orbitals hold 4.47 electrons, and dxy + dx²−y² − (dxz + dyz)/2 − dz² is +0.15, with z along the axis of Vzz; Nb2's d orbitals hold 4.47 electrons, and dxy + dx²−y² − (dxz + dyz)/2 − dz² is +0.16, with z along the axis of Vzz; Nb3's d orbitals hold 4.48 electrons, and dxy + dx²−y² − (dxz + dyz)/2 − dz² is +0.14, with z along the axis of Vzz. These counts move charge from anions to cations, so they compare only between sites with like neighbours, and to about 0.03 electron. A positive imbalance makes Vzz more positive, but uneven p orbitals, which aren't counted, often outweigh it.", "At Ti1, Ti2, P1, P2, P3 and P4, a coarser mesh of k-points may change the gradient by up to a quarter, or by 0.04 × 10²¹ V/m² where it is small."]}, "run_times": {"this_property": ["r²SCAN single point with electric field gradients, 2 runs (16 atoms): 19 s (384 k-points) and 25 s (800 k-points) on 16 vCPUs (AMD EPYC).", "r²SCAN single point (16 atoms, 384 k-points): 24 s on 16 vCPUs (AMD EPYC).", "Together these used 18 vCPU-minutes."]}}